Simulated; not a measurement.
{"film": "amorphous In–Zn oxide (In:Zn = 1:3)", "defect": "one added H", "method": "Plane-wave PAW DFT in VASP 6.6.1, with the potentials In_d, Ga_d_GW, Zn, O and H, at 450 eV, in a periodic amorphous cell of about 72 metal atoms, made self-consistent at the one k-point (¼, ¼, ¼). Each run begins with a rough one in PBEsol, which in a charged cell gives a BRMIX warning, as it starts from neutral atoms. Every run is a single point at a structure that r²SCAN relaxed in our DFT code, in a cell that a learned potential had quenched. A defect's structure is a minimum from a search about one site. It needn't be the lowest there, nor its charge the stable one. The cell has one defect for about 100 O, and a uniform background cancels any charge. Its O are matched to the perfect film's by the least movement, which also names any vacant site, and a distance from the defect is from the nearest of that site and its H. The O K edge is the absorption of X-rays by one O's 1s electron, in the dipole approximation, as the mean of three polarisations. The cell is made self-consistent, without spin, with a whole 1s electron or half of one taken from that O and from the cell, in the meta-GGA r²SCAN or LAK. With that density held, the empty levels are found at four special k-points. A line's energy is its level, plus the cost in total energy of the whole hole in the same functional, plus one constant for each method, which puts crystalline ZnO's highest peak at 537.6 eV, the median of seven published spectra, which span 1.1 eV. Lines are Gaussians, 1 eV wide at half height, and there are no vibrations or excitations of a second electron. Everything is for 528 to 548 eV. The edge is where the cross-section first reaches 0.25 Mb, the mean energy is weighted by it, and a peak is a maximum that stands out by 3% of the highest. An initial-state shift is the depth of r²SCAN's 1s level with no hole, less the mean in the perfect cell. For that, the levels of the half of the atoms that lie furthest from the defect are aligned with the perfect cell's. The O is the hydroxyl's, or at a vacancy the one within 4 Å whose level the vacancy changes most, up or down. It's compared with the O at the same site of the perfect film. A film's spectrum would be the mean over all its O. The initial-state shifts aren't corrected for the charged defect's periodic images or background. In, Ga and Zn count as bonded to O within 2.65, 2.35 and 2.5 Å, and to H within 2.45, 2.2 and 2.25, and H to O within 1.3.", "film's_making": "The film is modelled by 7 cubic, periodic and stoichiometric cells of 153 atoms, with no surface and no hydrogen of their own. A learned potential cooled each from a melt, at 30 K/ps from 1,900 to 700 K, at no pressure. Most compositions were cooled more slowly, but those like this one then tend to crystallise. 3 more of this film's cells were dropped for beginning to crystallise. r²SCAN relaxed the cells to zero pressure, though a cube keeps a shear stress of about 1 GPa, and aged them: it put a vacancy (neutral, and +2) or a proton at each O, or a hydride beside each metal atom, relaxed, undid that and relaxed again, and kept any form that was over 0.04 eV lower with no O–O or metal–metal bond. A wider search can still find lower ones. A sputtered or ALD film isn't made so, and its structure may differ.", "known_errors": "At three sites in r²SCAN with a whole hole, a 3×3×3 mesh in place of the four k-points changed the cross-section by 1% on average, and moved the edge and peaks by at most 0.1 eV, though a faint peak can come or go. No larger cell was tried, and no second code has repeated a spectrum.", "lab_check": "Six measured peaks of crystalline β-Ga₂O₃, In₂O₃ and Mg(OH)₂ were compared with our nearest ones. On the scale that we had fixed beforehand, from the highest peaks of ZnO and MgO, r²SCAN's with a whole hole were 1.0 eV off on average, or 30% of the peaks' spacing, which misses our bar of 15%. That matched different peaks of MgO, so after seeing the spectra we set the scale here on ZnO alone. On it the miss is 0.5 eV (15%) with a whole hole in either functional, which is no fresh test. Half a hole does as well on the oxides, but gives no separate first peak in the hydroxide. The heights weren't checked, and we found no measured spectrum of a film like these or of a defect.", "series": "O K edges: added H atoms in amorphous In–Zn oxide (In:Zn = 1:3)", "cell": {"name": "cell 1, site 94", "atoms_with_no_defect": "In18 Zn54 O81", "side_Å": 12.35, "film's_density_g/cm³": 6.03}, "charge": "+1", "hydrogen_is": "a hydroxyl", "atoms_within_4_Å_of_the_defect_or_described_below,_by_their_numbers_in_this_cell,_xyz_in_Å": "H 153: 0.00 0.00 0.00; O 130: 0.25 0.32 0.93; O 114: -0.41 -0.58 -1.43; Zn 31: -1.13 -0.65 1.94; In 7: 2.29 -0.18 0.94; O 94: 2.15 1.09 -0.85; O 146: -0.85 2.41 -0.72; Zn 46: 1.34 -1.05 -2.04; Zn 35: -1.07 1.08 -2.21; O 128: 1.90 -1.89 -0.31; Zn 20: -1.83 1.91 0.87; In 11: 1.14 2.68 0.01; O 82: -2.77 0.13 1.09; Zn 26: 0.31 -3.01 -0.01; O 72: -0.93 -2.65 1.36; Zn 40: -1.71 -1.71 -2.20; O 127: -1.45 1.51 2.79; O 136: 2.82 2.31 1.50; O 122: 2.39 -0.50 3.16", "about_this_form": ["A wider search in r²SCAN has since found a lower form at this site and charge.", "The film doesn't go back once this defect is undone, so its changes include a lasting rearrangement."], "O": "atom 130", "is": "a hydroxyl's O", "neighbours_(and_how_many_O_each_metal_has)": "Zn at 1.97 Å (5 O), In at 2.10 Å (6 O); H at 1.011 Å", "from_the_defect_Å": 1.01, "in_the_perfect_film": "Zn at 1.98 Å (4 O), In at 2.10 Å (5 O), In at 2.13 Å (5 O), In at 2.40 Å (6 O)", "moved_from_there_Å": 0.54, "initial-state_shift_in_r²SCAN_eV": 0.16, "of_which_the_change_from_the_perfect_film_eV": 0.41, "absorption_in_the_perfect_film": {"cross-section_in_Mb_at_every_0.5_eV_from_528_eV": {"r²SCAN, whole hole": "0.00 0.00 0.00 0.00 0.01 0.03 0.08 0.18 0.34 0.52 0.63 0.70 0.75 0.73 0.77 0.93 1.15 1.28 1.12 0.84 0.67 0.59 0.54 0.51 0.48 0.42 0.39 0.40 0.38 0.33 0.31 0.29 0.26 0.26 0.27 0.28 0.29 0.31 0.33 0.35 0.37", "r²SCAN, half a hole": "0.00 0.00 0.00 0.01 0.03 0.06 0.14 0.26 0.40 0.51 0.61 0.70 0.68 0.65 0.74 0.96 1.29 1.48 1.37 1.13 0.96 0.83 0.75 0.69 0.59 0.53 0.54 0.52 0.47 0.42 0.38 0.33 0.31 0.31 0.31 0.32 0.33 0.34 0.37 0.39 0.42", "LAK, whole hole": "0.00 0.00 0.00 0.00 0.01 0.03 0.08 0.18 0.34 0.50 0.58 0.66 0.74 0.73 0.77 0.92 1.15 1.27 1.07 0.78 0.62 0.56 0.52 0.50 0.46 0.40 0.37 0.38 0.36 0.32 0.30 0.28 0.26 0.25 0.27 0.28 0.29 0.30 0.32 0.34 0.36"}, "peaks_in_eV_(and_Mb)": {"r²SCAN, whole hole": "536.5 (1.28)", "r²SCAN, half a hole": "533.6 (0.70), 536.5 (1.48)", "LAK, whole hole": "536.4 (1.27)"}, "edge_eV": {"r²SCAN, whole hole": 531.75, "r²SCAN, half a hole": 531.48, "LAK, whole hole": 531.74}, "mean_energy_eV": {"r²SCAN, whole hole": 538.2, "r²SCAN, half a hole": 538.38, "LAK, whole hole": 538.2}}, "absorption_with_the_defect": {"cross-section_in_Mb_at_every_0.5_eV_from_528_eV": {"r²SCAN, whole hole": "0.00 0.00 0.00 0.00 0.00 0.00 0.01 0.03 0.07 0.14 0.25 0.36 0.42 0.44 0.47 0.54 0.66 0.81 0.92 0.95 1.06 1.31 1.45 1.46 1.23 0.95 0.77 0.60 0.49 0.42 0.38 0.35 0.32 0.31 0.32 0.33 0.32 0.31 0.35 0.37 0.38", "r²SCAN, half a hole": "0.00 0.00 0.00 0.00 0.00 0.01 0.03 0.06 0.11 0.19 0.28 0.36 0.43 0.45 0.43 0.44 0.54 0.73 0.85 0.83 0.78 0.78 0.98 1.26 1.42 1.55 1.49 1.15 0.87 0.71 0.60 0.51 0.46 0.44 0.45 0.42 0.40 0.43 0.43 0.43 0.42", "LAK, whole hole": "0.00 0.00 0.00 0.00 0.00 0.00 0.01 0.03 0.07 0.13 0.23 0.33 0.40 0.42 0.46 0.53 0.64 0.79 0.91 0.95 1.06 1.28 1.42 1.44 1.23 0.93 0.74 0.60 0.48 0.41 0.37 0.34 0.32 0.31 0.32 0.33 0.32 0.31 0.34 0.37 0.38"}, "peaks_in_eV_(and_Mb)": {"r²SCAN, whole hole": "539.3 (1.48)", "r²SCAN, half a hole": "537.1 (0.86), 540.7 (1.57)", "LAK, whole hole": "539.3 (1.45)"}, "edge_eV": {"r²SCAN, whole hole": 533.01, "r²SCAN, half a hole": 532.84, "LAK, whole hole": 533.1}, "mean_energy_eV": {"r²SCAN, whole hole": 539.53, "r²SCAN, half a hole": 540.12, "LAK, whole hole": 539.56}}, "change_from_the_perfect_film_eV": {"edge": {"r²SCAN, whole hole": 1.26, "r²SCAN, half a hole": 1.36, "LAK, whole hole": 1.36}, "mean energy": {"r²SCAN, whole hole": 1.33, "r²SCAN, half a hole": 1.74, "LAK, whole hole": 1.36}}, "run_times": ["r²SCAN ground state, with core levels and field gradients, in VASP, 2 runs (153 to 154 atoms): 453 to 464 s each on 16 vCPUs (AMD EPYC, Intel Xeon).", "r²SCAN single point with a core hole, and its absorption at that density, in VASP, 2 runs (153 to 154 atoms): 1,139 to 1,154 s each on 16 vCPUs (Intel Xeon).", "r²SCAN single point with half a core hole, and its absorption at that density, in VASP, 2 runs (153 to 154 atoms): 1,326 to 2,102 s each on 16 vCPUs (AMD EPYC).", "LAK single point with a core hole, and its absorption at that density, in VASP, 2 runs (153 to 154 atoms): 1,321 to 1,971 s each on 16 vCPUs (AMD EPYC, Intel Xeon).", "LAK ground state, with core levels and field gradients, in VASP, 2 runs (153 to 154 atoms): 387 to 562 s each on 16 vCPUs (Intel Xeon)."]}